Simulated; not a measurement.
{"formula": "SrCa3Pt", "space_group": "C2", "property": "Bader charges", "method": {"name": "r²SCAN, with Bader's analysis of the density", "program": "our DFT code", "known_error": "In our tests on over 100 crystals, our DFT code's and VASP's mean charges of an element differed by 0.01 e in the median, and by about 0.3 e at most, in perchlorates, where our DFT code's match a calculation with all the electrons."}, "notes": ["Sites are numbered by element in the order of the structure's list, and are given only where an element's atoms differ by 0.05 e or more.", "A Bader charge is not an oxidation state: in a salt it's usually smaller, and in an alloy it also counts how the atoms share the space.", "Our own script averages the atoms' charges, and gives any maximum of the density on a bond between two like atoms of a non-metal or metalloid to those atoms.", "Electrons between the atoms, as in an electride, count as an atom's unless the density has a maximum there.", "The values leave out spin–orbit coupling."], "caution": "Some of these results are doubtful; see the notes after them.", "values": {"mean_charges_e": {"Sr": 0.95, "Ca": null, "Pt": -3.17}, "charges_of_unlike_sites_e": {"Pt1": -3.07, "Pt2": -3.27}, "mean_basin_volumes_Å3": {"Sr": 29.9, "Ca": 27.4, "Pt": 61.5}, "electrons_outside_the_atoms_per_formula_unit": null}, "structure": {"cell": {"a": 8.437, "b": 13.146, "c": 7.801, "beta": 122.36}, "sites": [["Sr", "4c", 0.0717, 0, 0.2969], ["Ca", "4c", 0.0674, 0.4433, 0.7934], ["Ca", "4c", 0.2206, 0.6989, 0.3091], ["Ca", "4c", 0.2241, 0.745, 0.8121], ["Pt", "2a", 0, 0.8398, 0], ["Pt", "2b", 0, 0.5984, 0.5]], "relaxed_in": "r²SCAN", "starting_structure": "a calculated one from the Alexandria database"}, "ground_state": {"method": "r²SCAN", "program": "our DFT code", "energy_above_hull_meV_per_atom": 41, "magnetic_order": "none"}, "notes_on_the_results": {"notes": ["The density has maxima away from the nuclei, whose 0.44 electrons per formula unit belong to no atom.", "Some are so faint that a small change of the density could remove them. Ca has +0.89 e with them and about +0.77 without, so its charge is not settled.", "The basins leave out 5% of the cell, where the density is under 0.001 electrons per bohr³ or belongs to no atom.", "The remaining notes are on the crystal's structure and ground state.", "Another structure of this formula, one from OQMD in space group Cmmm, lies 8 meV per atom below the crystal."]}, "run_times": {"this_property": ["Our DFT code, r²SCAN single point with Bader charges (10 atoms, 256 k-points): 37 s on 16 vCPUs (Intel Xeon)."]}}